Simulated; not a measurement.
{"what": "The least recoil energy that knocks Cl off a surface, as in sputtering and in the ion step of plasma atomic layer etching", "surface": "bare Ge(100), with buckled dimers (p(2×2)), then modified (added HCl: 2 in the cell, or 1.6 per nm²)", "kick": "It's given to the Cl atom, along the outward normal.", "series": "Other records change the material, its ending, the modifier, its coverage, the kicked atoms or the angle.", "method": "Born–Oppenheimer molecular dynamics in plane-wave PAW DFT, with r²SCAN in VASP, a cutoff of 400 eV and no dipole correction. It has a shifted 2×2 mesh, Gaussian smearing of 0.08 eV, whose free energy it follows, and the PAW files Cl, Ge and H.", "search": "The kicked atoms are given one common velocity, and the rest start still, at 0 K. Velocity Verlet moves them on VASP's forces, with no thermostat and a time step that keeps each move under about 0.1 Å. As bonds stretch, the electrons are solved again from spin-polarised starts, and a lower state is taken. A trial near the threshold then goes back to about where that state became the lower. The energy that it still gains is added to the outward motion of the kicked atoms and their ligands. A trial ends once the leading atom has turned back, or has come clear, with whatever it carries, by 2.5 Å more than the covalent radii's sum and at least 4 Å, or by 0.8 Å less once it's over the whole slab and pulled by under 0.2 eV/Å. One that does neither in 1.6 ps or 700 steps, or that nears the slab's next image, counts as not leaving. One that is clear counts as leaving if it has energy to spare. That is its kinetic energy along the normal, less the binding that remains and the numerical drift of the total energy, of which a hot molecule, or one with atoms that weren't kicked, is charged only its rise's share. The binding comes from the slab and the fragment calculated apart, each neutral and as it stands. Kicks are tried until one that takes it off and one that doesn't lie within 6%. That assumes that a stronger kick never does less, which can fail where the atom runs into others or can take them with it. Where that seemed likely, a weaker kick was tried too.", "limits": "This is one site and one direction, and counts only the first flight. What leaves is taken to be neutral, and the electrons stay in their lowest state that was found. Their total spin is free to change, which a real flight may be too quick for, and would then cost more. There are no vibrations, which would spread the threshold, and no spin–orbit coupling, which would lower it for a heavy open-shell atom. It isn't the ion energy at which sputtering begins, since an ion passes on only part of its energy, and that has to be turned outwards.", "check_against_measurements": "Three thresholds in r²SCAN were checked against electron-beam damage. A threshold's largest part is the energy to free an atom, which was checked by 24 elements' cohesive energies, without zero-point or spin–orbit terms. In r²SCAN those are a mean of 0.36 eV (6%) off, and the differences between elements 0.51 eV (25%), of which 94% have the right sign. The three thresholds meet the marks that were set beforehand, but those differences miss theirs, of 20%, so a comparison between elemental solids is rough. Its bonds to other elements weren't checked.", "slab": "Cl₂Ge₅₆H₁₈, over 128 Å². The slab was cut from the bulk crystal, with 7 atomic layers and an H-capped back. The lowest 2 layers and their H are held. Of the surface before its modification: The p(2×2) buckling stands in for the real face's closely related c(4×2). The modified layer is the lowest, in r²SCAN+rVV10 in our DFT code, of those that learned potentials proposed after 5,308 trial structures. A plasma leaves a layer that is less ordered, and often thicker. Its lattice is r²SCAN+rVV10's, from our DFT code. Its free atoms were relaxed in r²SCAN in VASP, to a largest force of 0.04 eV/Å.", "threshold_in_r²SCAN": {"eV": 3.95, "between_eV": [3.826, 4.036], "found": "where the spare energy vanishes, by interpolation", "the_Cl_leaves_just_above_it_as": "Cl", "ratio_to_the_frozen_removal_energy": 1.08}, "the_kicked_atoms": {"about": "In r²SCAN, before the kick. Bonds are judged by distance, up to 1.25 times the covalent radii's sum, but none is counted between a compound's cations, and only one for an H on a non-metal. Bader's charges scatter by about 0.1 e between like atoms, and divide a bond between the host's own atoms unreliably.", "kicked_mass_Da": 35.5, "depth_of_the_Cl_under_the_highest_atom_Å": 0.0, "bonds_to_the_rest_Å": {"Cl–Ge": [2.19]}, "Bader_charges_e": {"the_kicked_Cl": -0.54, "mean_of_the_atoms_that_hold_it": {"Ge": 0.45}}, "the_slab's_gap_on_these_k_points_eV": 0.79}, "frozen_removal_energy": {"about": "The energy to take the kicked atoms far away with every atom frozen, theirs and the slab's, as single points on the r²SCAN structure. The slab and the free atoms are each neutral, and each the lowest that a few starting spins led to. The other methods start from r²SCAN's electronic states, and only rVV10 has long-range dispersion. Nothing relaxes, so it's more than a desorption energy.", "eV": {"r²SCAN": 3.64, "r²SCAN+rVV10": 3.72, "PBEsol": 3.89, "RPBE": 3.42, "HSE06": 3.65}, "the_methods": "agree that it costs energy", "spread_eV": 0.47, "spread_%_of_r²SCAN's": 12.9, "moments_in_r²SCAN_μB": {"free Cl": 1, "the slab that is left": 1.0}}, "trials_in_r²SCAN": [{"kick_eV": 3.826, "outcome": "Cl comes clear, but would fall back", "after_fs": 119, "steps_calculated": 55, "highest_rise_Å": 2.84, "kinetic_energy_along_the_normal_eV": 0.31, "binding_that_remains_eV": 0.45, "spare_eV": -0.14, "gained_by_changes_of_spin_state_eV": 0.02, "drift_of_the_total_energy_%_of_the_kick": 0.0}, {"kick_eV": 4.036, "outcome": "Cl leaves", "after_fs": 105, "steps_calculated": 49, "highest_rise_Å": 2.87, "kinetic_energy_along_the_normal_eV": 0.55, "binding_that_remains_eV": 0.44, "spare_eV": 0.11, "gained_by_changes_of_spin_state_eV": 0.02, "drift_of_the_total_energy_%_of_the_kick": 0.2}, {"kick_eV": 5.393, "outcome": "Cl leaves", "after_fs": 69, "steps_calculated": 34, "highest_rise_Å": 2.81, "kinetic_energy_along_the_normal_eV": 2.03, "binding_that_remains_eV": 0.43, "spare_eV": 1.58, "gained_by_changes_of_spin_state_eV": 0.02, "drift_of_the_total_energy_%_of_the_kick": 0.3}], "the_slowest_flight_that_left": {"about": "In r²SCAN, after the kick of 4.036 eV. The rise, the kinetic energy and the pull are along the normal, for the centre of mass of the kicked atoms with any ligands that hung on them, less any that have broken away. Their moment is that within the PAW spheres, which hold only part of it.", "columns": ["fs", "rise_Å", "kinetic_energy_eV", "the_cell's_potential_energy_eV", "pull_back_eV_per_Å", "moment_μB"], "rows": [[13.11, 0.58, 3.11, 0.91, 2.17, 0.0], [24.1, 1.0, 2.25, 1.7, 1.88, 0.0], [41.7, 1.55, 1.37, 2.49, 1.35, 0.0], [61.5, 2.03, 0.89, 2.96, 0.71, 0.36], [85.7, 2.52, 0.64, 3.23, 0.33, 0.42]], "hardest_pull_eV_per_Å": 2.17, "at_a_rise_of_Å": 0.58, "as_Cl_comes_clear": {"angle_from_the_normal_deg": 18, "kinetic_energy_of_its_sideways_motion_eV": 0.06, "kinetic_energy_of_the_slab_eV": 0.13, "largest_move_of_an_atom_of_the_slab_Å": 0.39}}, "least_energy_of_a_particle_that_could_give_the_kick": {"about": "By the kinematics of one elastic head-on collision, from the r²SCAN threshold. They hold only for one direct hit from behind the atom, as by an electron that has crossed a thin foil, and aren't thresholds for a plasma's ions.", "an_ion_eV": {"He": 10.8, "Ne": 4.27, "Ar": 3.96, "Kr": 4.72, "Xe": 5.89}, "an_electron_keV": 60.2}, "tests_of_the_method": {"The frozen removal energy in r²SCAN on a Γ-centred 3×3 mesh": {"eV": 3.64, "difference_eV": 0.0, "difference_%": 0.0}, "The whole search in PBEsol, on the slab relaxed in it at the same lattice": {"eV": 4.16, "difference_eV": 0.21, "difference_%": 5.4, "between_eV": [4.046, 4.269]}, "The whole search in RPBE, on the slab relaxed in it at the same lattice": {"eV": 3.63, "difference_eV": -0.32, "difference_%": -8.1, "between_eV": [3.504, 3.697]}}, "structure": {"about": "In Å, with atoms counted from 0.", "cell": [[11.313, 0.0, 0.0], [0.0, 11.313, 0.0], [0.0, 0.0, 25.2]], "symbols": ["Ge", "Ge", "Ge", "Ge", "Ge", "Ge", "Ge", "Ge", "Ge", "Ge", "Ge", "Ge", "Ge", "Ge", "Ge", "Ge", "H", "H", "H", "H", "H", "H", "H", "H", "H", "H", "H", "H", "H", "H", "H", "H", "Ge", "Ge", "Ge", "Ge", "Ge", "Ge", "Ge", "Ge", "Ge", "Ge", "Ge", "Ge", "Ge", "Ge", "Ge", "Ge", "Ge", "Ge", "Ge", "Ge", "Ge", "Ge", "Ge", "Ge", "Ge", "Ge", "Ge", "Ge", "Ge", "Ge", "Ge", "Ge", "Ge", "Ge", "Ge", "Ge", "Ge", "Ge", "Ge", "Ge", "H", "H", "Cl", "Cl"], "positions": [[8.485, 5.657, 2.938], [0.0, 8.485, 2.938], [8.485, 0.0, 2.938], [0.0, 2.828, 2.938], [2.828, 5.657, 2.938], [5.657, 8.485, 2.938], [2.828, 0.0, 2.938], [5.657, 2.828, 2.938], [9.899, 4.243, 4.352], [1.414, 7.071, 4.352], [9.899, 9.899, 4.352], [1.414, 1.414, 4.352], [4.243, 4.243, 4.352], [7.071, 7.071, 4.352], [4.243, 9.899, 4.352], [7.071, 1.414, 4.352], [7.63, 4.815, 2.007], [9.34, 6.498, 2.007], [0.842, 9.34, 2.007], [10.472, 7.63, 2.007], [7.648, 10.459, 2.0], [9.322, 0.855, 2.0], [10.459, 1.992, 2.0], [0.855, 3.665, 2.0], [1.992, 4.802, 2.0], [3.665, 6.511, 2.0], [4.802, 7.648, 2.0], [6.511, 9.322, 2.0], [1.974, 10.472, 2.007], [3.683, 0.842, 2.007], [4.815, 1.974, 2.007], [6.498, 3.683, 2.007], [0.013, 5.649, 5.761], [2.866, 8.447, 5.762], [11.301, 0.008, 5.761], [2.8, 2.86, 5.756], [5.638, 5.677, 5.762], [8.447, 8.523, 5.762], [5.676, 11.293, 5.762], [8.514, 2.797, 5.756], [1.417, 4.264, 7.247], [4.265, 7.072, 7.273], [1.432, 9.884, 7.091], [4.235, 1.423, 7.08], [7.078, 4.233, 7.08], [9.881, 7.086, 7.091], [7.049, 9.898, 7.272], [9.896, 1.392, 7.247], [2.822, 5.669, 8.725], [5.657, 8.485, 8.764], [2.859, -0.029, 8.463], [5.657, 2.828, 8.45], [8.455, 5.685, 8.462], [11.313, 8.485, 8.497], [8.491, -0.012, 8.725], [0.0, 2.828, 8.672], [4.33, 4.187, 10.004], [7.217, 7.06, 10.073], [4.097, 9.91, 10.073], [6.984, 1.469, 10.004], [9.846, 4.307, 10.005], [1.467, 7.233, 10.106], [9.846, 9.737, 10.105], [1.468, 1.349, 10.006], [6.166, 5.191, 11.276], [8.863, 8.056, 11.716], [5.148, 0.465, 11.275], [7.914, 3.39, 11.223], [10.623, 6.434, 10.904], [2.45, 8.915, 11.716], [0.691, 10.535, 10.904], [3.4, 2.265, 11.224], [5.811, 5.475, 12.749], [5.504, 0.182, 12.748], [2.818, 2.832, 13.26], [8.498, 2.821, 13.258]], "held_atoms": [0, 1, 2, 3, 4, 5, 6, 7, 8, 9, 10, 11, 12, 13, 14, 15, 16, 17, 18, 19, 20, 21, 22, 23, 24, 25, 26, 27, 28, 29, 30, 31], "kicked_atoms": [74], "direction_of_the_kick": [0, 0, 1], "moves_of_over_0.2_Å_by_the_end_of_the_trial_at_4.036_eV": {"Ge 71": [-0.05, 0.05, 0.39], "Cl 74": [0.32, -0.32, 2.87]}}, "run_times": ["r²SCAN relaxation in VASP (76 atoms): 737 s on 32 vCPUs (AMD EPYC).", "single point in VASP (r²SCAN), 7 runs (75 to 76 atoms): 66 to 525 s each on 32 vCPUs (AMD EPYC, Intel Xeon).", "single points of a free atom or molecule in VASP, in several spin states (r²SCAN) (1 atoms): 31 s on 16 vCPUs (AMD EPYC).", "a leg of a r²SCAN trajectory in VASP, 5 runs (76 atoms): 1,860 to 4,659 s each on 32 vCPUs (AMD EPYC).", "PBEsol relaxation in VASP (76 atoms): 243 s on 32 vCPUs (AMD EPYC).", "a leg of a PBEsol trajectory in VASP, 2 runs (76 atoms): 2,270 to 2,369 s each on 32 vCPUs (Intel Xeon).", "single point in VASP (PBEsol), 2 runs (75 atoms): 182 to 253 s each on 32 vCPUs (AMD EPYC, Intel Xeon).", "single points of a free atom or molecule in VASP, in several spin states (PBEsol) (1 atoms): 23 s on 16 vCPUs (Intel Xeon).", "RPBE relaxation in VASP (76 atoms): 307 s on 32 vCPUs (AMD EPYC).", "a leg of a RPBE trajectory in VASP, 3 runs (76 atoms): 1,924 to 2,763 s each on 32 vCPUs (AMD EPYC, Intel Xeon).", "single point in VASP (RPBE), 3 runs (75 atoms): 119 to 210 s each on 32 vCPUs (AMD EPYC, Intel Xeon).", "single points of a free atom or molecule in VASP, in several spin states (RPBE) (1 atoms): 14 s on 16 vCPUs (Intel Xeon).", "single points in VASP (r²SCAN, r²SCAN+rVV10, PBEsol, RPBE), 2 runs (75 to 76 atoms): 232 to 278 s each on 32 vCPUs (AMD EPYC).", "single points of a free atom or molecule in VASP, in several spin states (r²SCAN, r²SCAN+rVV10, PBEsol, RPBE) (1 atoms): 41 s on 16 vCPUs (AMD EPYC).", "r²SCAN single point in VASP, with Bader's charges by critic2 (76 atoms): 123 s on 32 vCPUs (Intel Xeon).", "single points in VASP (r²SCAN, HSE06), 2 runs (75 to 76 atoms): 786 to 1,433 s each on 32 vCPUs (AMD EPYC, Intel Xeon).", "single points of a free atom or molecule in VASP, in several spin states (r²SCAN, HSE06) (1 atoms): 42 s on 16 vCPUs (Intel Xeon)."]}